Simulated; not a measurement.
{"material": "amorphous Sb₂₂Te₆₅Se₁₃", "family": "selector and phase-change alloys", "design": {"base": "Te", "second": "Se", "second_percent": 13, "third": "Sb", "third_percent": 22, "fourth": null, "fourth_percent": 0}, "nominal_atomic_percent": {"Sb": 22.0, "Se": 13.0, "Te": 65.0}, "method": "One cell of this glass. A learned potential (a NEP) made a melt of about 100 atoms at 1400 K. The DFT code then cooled it on r²SCAN+rVV10's own forces, from 1200 to 300 K at 14 K/ps under 0.3 GPa, at Γ, with large-core PAW datasets, a cutoff of 300 eV, a smearing of 0.15 eV, steps of 10 fs and a loose convergence of the electrons. It then relaxed the atoms and the volume at 0 K, with its usual datasets. One cell's values scatter about the glass's. The load was chosen to bring six trial glasses near their measured densities when a learned potential cooled them. So fast a quench leaves more disorder than a real glass has, and the composition may really crystallise or unmix. The DFT code calculated the cells in r²SCAN+rVV10 at Γ, without spin. A cell counts as relaxed if no force is over 0.15 eV/Å. A learned potential proposes how the ions follow a strain or a field, and directions in which it slides are pinned. That can leave one cell's modulus a fifth too high. The moduli are Voigt's averages, an upper bound. Neighbours are counted within 0.4 Å of the sum of their covalent radii but not across four-membered rings, and their means are over the atoms. The mean bond length averages each kind of bond's median. The formation energy is from the elements' crystals, in the same build and at the same cutoff but on their own k-meshes, with no correction. The electrons' responses are plain r²SCAN's. ε∞ and the Born charges are by perturbation theory, on a shifted 2×2×2 mesh. The spectrum is the DFT code's, of independent electrons on a 2×2×2 mesh, with the empty bands raised by HSE06's shift. Tauc's line is fitted where α is 100,000 to 400,000 per cm. The index is at 1550 nm, from that spectrum alone. The index leaves out the defects' absorption, below the Tauc gap or under 0.25 eV in r²SCAN. From that cut up to the foot of the range of Tauc's fit, or to 0.2 eV above the cut if that is higher, ε₂ is capped by a curve of Tauc's form, (1 − cut/E)², which is scaled to meet the spectrum there, so that ε₂ falls to zero with no step. That shape is a choice. The cut, and the share of ε₂ that the cap keeps, are the whole glass's. A nearly gapless cell's index can be a fifth from the others'. In plain r²SCAN this cell's gap is 0.65 eV at Γ, but 0.51 eV on the spectrum's mesh, so a gap at Γ overstates its band gap.", "check_against_measurements": "None of these values has been checked against measurements.", "atoms_in_the_cell": {"Sb": 22, "Se": 13, "Te": 65}, "density_g_per_cm3": 5.602, "youngs_modulus_gpa": null, "mean_coordination": 2.44, "mean_bond_length_angstrom": 2.798, "formation_energy_ev_per_atom": 0.029, "static_dielectric_constant": 33.215, "refractive_index": 4.22, "tauc_gap_ev": 0.867, "bulk_modulus_gpa": null, "shear_modulus_gpa": null, "electronic_dielectric_constant": 16.189, "hse06_gap_between_levels_at_gamma_ev": 0.922, "failures": [], "structure_relaxed_by_dft": {"cubic_cell_side_angstrom": 15.264, "positions_angstrom": {"Sb": [[3.966, 8.601, 5.131], [15.004, 4.551, 9.963], [5.127, 14.436, 12.4], [1.934, 3.351, 5.846], [10.282, 8.018, 2.219], [4.167, 3.348, 2.043], [9.659, 14.51, 5.244], [0.667, 12.548, 4.497], [10.383, 2.092, 3.575], [7.942, 12.945, 14.938], [4.468, 12.041, 2.302], [12.653, 10.679, 13.723], [8.999, 9.188, 8.81], [6.887, 5.905, 13.373], [0.073, 11.569, 10.853], [12.728, 14.937, 13.375], [6.674, 8.542, 1.571], [9.787, 2.134, 7.789], [10.146, 14.929, 10.173], [10.987, 11.828, 1.843], [4.007, 14.899, 5.35], [13.674, 0.383, 2.334]], "Se": [[7.913, 0.544, 6.935], [12.644, 8.786, 0.328], [5.723, 11.421, 15.137], [9.76, 10.536, 4.739], [15.193, 10.472, 13.41], [8.035, 6.98, 3.108], [12.869, 12.703, 0.153], [0.797, 12.001, 1.915], [11.513, 0.468, 6.699], [12.947, 2.473, 3.676], [9.169, 13.675, 1.911], [2.547, 5.026, 14.852], [6.407, 9.192, 5.972]], "Te": [[11.906, 1.221, 0.3], [12.387, 8.084, 7.222], [2.564, 9.961, 1.795], [12.299, 10.145, 5.217], [8.949, 12.11, 6.612], [1.039, 14.33, 13.526], [14.674, 9.222, 1.884], [9.837, 7.139, 7.071], [14.954, 5.036, 6.516], [0.532, 6.308, 13.459], [9.745, 8.203, 11.287], [6.349, 5.203, 5.843], [7.525, 2.442, 0.788], [2.659, 9.96, 8.013], [12.657, 6.076, 10.121], [14.746, 2.713, 12.196], [0.913, 7.526, 4.769], [8.901, 5.139, 11.497], [12.494, 13.569, 3.921], [3.795, 6.119, 6.501], [14.406, 14.625, 9.457], [11.834, 6.01, 3.469], [6.052, 14.965, 3.399], [13.718, 2.975, 8.038], [5.811, 2.44, 4.293], [3.99, 8.572, 13.343], [3.47, 12.838, 14.097], [0.732, 12.758, 8.125], [7.653, 13.741, 9.458], [4.951, 10.456, 9.508], [6.954, 12.353, 11.802], [12.033, 13.19, 8.621], [1.79, 0.647, 10.909], [1.751, 0.155, 3.715], [0.731, 8.865, 9.923], [6.643, 8.552, 12.462], [9.365, 10.535, 14.862], [10.403, 13.519, 12.55], [3.186, 3.193, 13.25], [4.288, 7.342, 2.465], [3.584, 13.887, 10.102], [1.424, 1.302, 15.147], [1.558, 3.818, 3.023], [13.871, 4.955, 15.095], [2.629, 2.927, 9.058], [3.423, 12.075, 5.193], [9.631, 4.008, 1.668], [12.631, 10.948, 10.185], [6.667, 10.689, 3.442], [12.124, 1.985, 11.643], [7.737, 2.383, 11.63], [14.418, 6.441, 2.44], [8.692, 1.186, 13.902], [0.436, 0.945, 6.075], [13.769, 7.956, 11.891], [5.101, 1.814, 8.477], [4.869, 4.843, 11.583], [11.407, 4.997, 13.64], [6.677, 4.054, 8.366], [0.058, 9.862, 5.972], [6.279, 8.209, 8.507], [9.937, 7.157, 14.702], [3.944, 0.597, 1.137], [3.017, 7.075, 11.238], [9.792, 3.947, 5.595]]}}, "notes_on_the_results": {"why_null": "Values of youngs_modulus_gpa, bulk_modulus_gpa and shear_modulus_gpa that aren't known to be sound are left out."}, "run_times": ["melt and quench on a learned NEP in LAMMPS, and an anneal on PET-MAD-S 1.6, of which only 4 hot melts are used here, 6 runs (100 atoms): 1,063 to 1,409 s each on 4 vCPUs (AMD EPYC).", "r²SCAN+rVV10 dynamics in the DFT code, for one of a quench's four stages, 16 runs (100 atoms): 183 to 272 s each on one H100.", "r²SCAN+rVV10 relaxation, 4 runs (100 atoms): 225 to 1,189 s each on 8 vCPUs (AMD EPYC, Intel Xeon).", "r²SCAN optical spectrum and HSE06 levels in the DFT code, 4 runs (100 atoms): 143 to 305 s each on 16 vCPUs (AMD EPYC, Intel Xeon).", "r²SCAN+rVV10 elastic constants in the DFT code, with the ions' moves proposed by the learned potential PET-MAD-S 1.6, 4 runs (100 atoms): 372 to 537 s each on 16 vCPUs (Intel Xeon).", "r²SCAN response to a field in the DFT code, 4 runs (100 atoms): 27 to 46 s each on one H100.", "r²SCAN+rVV10 force constants in the DFT code, along moves proposed by the learned potential PET-MAD-S 1.6, 4 runs (100 atoms): 126 to 263 s each on 16 vCPUs (AMD EPYC, Intel Xeon)."]}